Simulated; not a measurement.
{"formula": "SrLa3MgAlO8", "space_group": "Amm2", "property": "lattice thermal conductivity", "of": {"temperature_K": 300}, "method": {"name": "harmonic phonons by finite displacements in r²SCAN", "program": "Our DFT code for the forces and phonopy 4.13 for the interpolation, with our own scripts for the force constants and sums", "known_error": "In our tests of r²SCAN, 11 of 136 crystals with a measured structure had an imaginary mode, and in 7 crystals whose lowest mode was at 20i to 73i cm⁻¹, VASP's lay within 9 cm⁻¹ of it."}, "notes": ["Wavevectors q are in the reciprocal axes of the conventional cell.", "The remaining notes are on the crystal's structure and ground state.", "The gap in r²SCAN is typically 20 to 30% too narrow, by our tests."], "structure": {"cell": {"a": 5.396, "b": 5.415, "c": 12.601}, "sites": [["Sr", "2a", 0, 0, 0], ["La", "2a", 0, 0, 0.2799], ["La", "2b", 0.5, 0, 0.5041], ["La", "2b", 0.5, 0, 0.7825], ["Mg", "2b", 0.5, 0, 0.1374], ["Al", "2a", 0, 0, 0.6434], ["O", "2a", 0, 0, 0.4734], ["O", "2a", 0, 0, 0.8037], ["O", "2b", 0.5, 0, 0.3171], ["O", "2b", 0.5, 0, 0.968], ["O", "8f", 0.2435, 0.2397, 0.6443]], "relaxed_in": "r²SCAN", "starting_structure": "a calculated one from the Materials Project"}, "values": {"conductivity_W_per_m_K": null}, "ground_state": {"method": "r²SCAN", "program": "our DFT code", "energy_above_hull_meV_per_atom": 5, "magnetic_order": "none"}, "notes_on_the_results": {"notes": ["No conductivity was calculated, since the Boltzmann equation needs every phonon to be real.", "There are imaginary modes at 1 of the 6 wavevectors that were calculated. The lowest calculated mode is 24i cm⁻¹ at the zone-boundary point q = (0, 0, 1). It has 65% of its kinetic energy on O and 35% on La, and moves the atoms mostly along b. O moves furthest. So the crystal would probably distort at 0 K, unless zero-point motion prevents it. Heat can make such a structure stable, which harmonic phonons can't show."]}, "run_times": {"this_property": ["Our DFT code, r²SCAN single point (14 atoms, 128 k-points): 31 s on 4 vCPUs (AMD EPYC).", "Our DFT code, r²SCAN single point, 112 runs: from 12 s to 38 s (both of those: 28 atoms, 64 k-points) on 16 vCPUs (AMD EPYC), summing to 42 min.", "Our DFT code, r²SCAN DFPT permittivity and Born charges with their ground state (14 atoms, 75 k-points, further k-points of its own for the field's response): 2.6 min on 4 vCPUs (AMD EPYC 7R43).", "phonopy, phonon spectrum and thermal properties from given force constants (14 atoms): 11 s on 4 vCPUs (Intel Xeon).", "phonopy, phonon density of states from given force constants (14 atoms): 5 s on 4 vCPUs (Intel Xeon).", "Together these used 11 vCPU-hours."]}}